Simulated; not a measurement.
{"formula": "Ti3TaSe8", "space_group": "R-3m", "property": "orbital make-up of the electronic states", "method": {"name": "r²SCAN+rVV10, with Löwdin's projections of the states", "program": "our DFT code", "known_error": "In our tests on 61 crystals, our DFT code and VASP agreed within 0.05 eV on a centre and 1 point on a share nine times in ten, but another choice of orbitals often changes a share by 10 to 60% of itself, and typically moves a centre by 0.1 eV, or by 0.3 for an early metal's d and 0.7 for a metal's p."}, "notes": ["Our DFT code projects the states on free atoms' orbitals, made orthogonal by Löwdin's method, and our own script averages over energy, so counts and shares are approximate.", "A shell's centre is the mean energy of the middle 80% of its filled states, over all its element's atoms, and its marks are the means around their 10% and 90% points. Its count includes its share of the bonds, so a formally empty shell has one too.", "Energies are from the Fermi level, and states are counted down to −17 eV. A shell may have gaps between its marks, so its centre is a mean and needn't be a level. Weight in a distant band can pull a mark far out, and the centre too.", "Densities of states are of both spins, and are converged to about 5%, except beside narrow peaks and in dips. Those at the Fermi level are averaged over about 0.1 eV, so beside a steep edge they take in its tail.", "The rest of the states lies in shells that aren't named, such as most elements' outer s, or in no orbital, as between the atoms. Most metals' empty p shells aren't projected on, so their neighbours' counts and shares take in part of that weight.", "These states are calculated without spin–orbit coupling, which would split Se 4p and Ta 5d."], "values": {"filled_shells": {"Ti 3d": {"electrons_per_atom": 2.7, "centre_eV": -3.02, "lower_mark_eV": null, "upper_mark_eV": -0.9}, "Ta 5d": {"electrons_per_atom": 3.7, "centre_eV": null, "lower_mark_eV": null, "upper_mark_eV": -1.2}, "Se 4p": {"electrons_per_atom": 4.4, "centre_eV": -3.22, "lower_mark_eV": -5.0, "upper_mark_eV": -1.5}}, "states_at_the_fermi_level_per_eV_per_atom": 0.42, "mean_states_per_eV_per_atom_in_ranges_from_the_fermi_level": {"−1.5 to 0 eV": 0.28, "−0.3 to 0 eV": 0.29, "0 to 0.3 eV": 0.43, "0 to 1.5 eV": 0.81}, "shares_at_the_fermi_level_percent": {"Ti 3d": 53, "Se 4p": 22, "Ta 5d": 20, "the rest": 4}, "states_at_the_fermi_level_per_eV_per_atom_of_its_element": {"Ti 3d": 0.88, "Ta 5d": 1.01, "Se 4p": 0.14}}, "structure": {"cell": {"a": 7.054, "c": 18.938}, "sites": [["Ti", "9d", 0.5, 0, 0.5], ["Ta", "3b", 0, 0, 0.5], ["Se", "6c", 0, 0, 0.2476], ["Se", "18h", 0.1657, 0.8343, 0.0843]], "relaxed_in": "r²SCAN+rVV10", "starting_structure": "a calculated one from the Alexandria database"}, "ground_state": {"method": "r²SCAN+rVV10", "program": "our DFT code", "energy_above_hull_meV_per_atom": 8, "magnetic_order": "none"}, "notes_on_the_results": {"notes": ["Part of Ta 5d lies far down, among the s bands, which pull its lower mark down to −9.5 eV, and can pull its centre too, which comes out at −3.81 eV, so neither is given as a value.", "Part of Ti 3d lies far down, among the s bands, which pull its lower mark down to −7.2 eV, so that isn't given as a value.", "Within 1.5 eV of the Fermi level the density of states, per eV and atom and averaged over about 0.1 eV, is highest (1.65) at the upper end of that range. Within 1.5 eV of the Fermi level it is lowest (0.10) at −0.45 eV.", "The remaining notes are on the crystal's structure and ground state.", "The crystal's relaxation began in space group C2/m with 12 atoms in the primitive cell, and ended within 0.03 Å of the higher symmetry of space group R-3m."]}, "run_times": {"this_property": ["Our DFT code, r²SCAN+rVV10 single point with density of states (12 atoms, 7×7×7 k-mesh, 13×13×13 k-mesh for the density of states): 93 s on 16 vCPUs (AMD EPYC)."]}}